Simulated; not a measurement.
{"formula": "IrPTe", "space_group": "Pca2_1", "property": "relaxed structure and formation energy", "method": {"name": "r²SCAN", "program": "our DFT code", "known_error": "On compounds other than oxides and halides in our tests, it missed measured formation enthalpies by 0.06 eV per atom and volumes by 1.6% on average. Its competing phases and elements may have used any of our builds. Put on one zero, their energies agreed within 0.13 meV per atom in nine of ten, but about one magnetic run in fifty ended in another state."}, "notes": ["A learned potential took the relaxation's first steps, and DFT finished it. No distortion of lower symmetry was looked for, except any that an order of spins or orbitals brings, so the crystal may be unstable against one.", "The values with spin–orbit coupling rest on a further run, with no atom moved. All the others leave it out. In our tests on six compounds, our DFT code and VASP differed by 0.01 eV per atom on average in the coupling's effect on the formation energy.", "The hull is built from a list of measured and predicted phases of these elements, in the same method. Most of those were relaxed by a learned potential and then loosely by DFT, which in a few left the potential's cell as it was.", "In our tests the cohesive energies of 22 transition metals missed by 0.4 eV per atom on average, and a compound carries its elements' errors in proportion.", "The formation energy is relative to fcc Ir, black P (measured enthalpies usually start from red P or else from white P, which lies higher) and trigonal Te."], "caution": "Some of these results are doubtful; see the notes after them.", "structure": {"cell": {"a": 6.064, "b": 6.101, "c": 6.055}, "sites": [["Ir", "4a", 0.0201, 0.2228, 0], ["P", "4a", 0.122, 0.1185, 0.3703], ["Te", "4a", 0.1163, 0.6409, 0.1086]], "relaxed_in": "r²SCAN", "before_relaxation": {"source": "a calculated one from the Alexandria database", "space_group": "Pca2_1", "cell": {"a": 6.095, "b": 6.13, "c": 6.084}, "sites": [["Ir", "4a", 0.0211, 0.2222, 0], ["P", "4a", 0.1225, 0.118, 0.3688], ["Te", "4a", 0.1164, 0.6408, 0.1082]]}}, "values": {"formation_energy_eV_per_atom": -0.582, "energy_above_hull_meV_per_atom": 5, "cohesive_energy_eV_per_atom": 4.84, "band_gap_eV": 0.94, "gap_is_direct": false, "least_direct_gap_eV": 1.65, "density_g_per_cm3": 10.4, "volume_Å3_per_atom": 18.67, "magnetic_order": "none", "formation_energy_with_spin_orbit_eV_per_atom": -0.566, "band_gap_with_spin_orbit_eV": 0.88, "least_direct_gap_with_spin_orbit_eV": 1.55, "dimensions_of_bonding": 3, "is_polar": true, "nearest_neighbours_Å": {"Ir–P": 2.39, "P–Te": 2.52}, "neighbours": {"Ir": "3 P (2 at 2.39 and 1 at 2.41 Å) and 3 Te (1 at 2.64, 1 at 2.67 and 1 at 2.70 Å) [IrP₃Te₃ octahedron, angles 81 to 100°]", "P": "3 Ir (2 at 2.39 and 1 at 2.41 Å) and 1 Te at 2.52 Å", "Te": "1 P at 2.52 Å and 3 Ir (1 at 2.64, 1 at 2.67 and 1 at 2.70 Å)"}, "lowest_mixture_of_other_formulas": [{"formula": "IrP2", "space_group": "P2_1/c", "share_of_atoms": 0.5, "formation_energy_eV_per_atom": -0.829, "structure_is_from": "the Materials Project"}, {"formula": "IrTe2", "space_group": "Pnma", "share_of_atoms": 0.5, "formation_energy_eV_per_atom": -0.346, "structure_is_from": "the Materials Project"}], "energy_above_that_mixture_meV_per_atom": 5}, "notes_on_the_results": {"notes": ["Through its 3 P, Ir shares corners with 6 Ir (Ir–P–Ir 116 to 118°). That count leaves out Te.", "The IrTe₂ in the mixture lies 37 meV per atom below a measured form, which is in space group P-3m1 (COD 9009106).", "Another structure of this formula, one built by analogy with a form of IrAsTe, in space group P2_13, lies 3 meV per atom above the crystal, which counts as a tie, and has nearly the same volume.", "No moments survive from a start with parallel spins.", "The band gap is indirect, from a point near k = (0.43, 0.4, 0) to Γ. The least direct gap lies at a point near k = (0.29, 0.4, 0). Here k is in the reciprocal axes of the conventional cell.", "Without spin–orbit coupling, a narrow gap in r²SCAN of a compound of Sb, Te, Hg or Tl can be too wide as well as too narrow."]}, "run_times": {"relaxation_and_ground_state": ["The learned potential PET-MAD, first guess at the structure, which DFT may not use (12 atoms): 15 s on 4 vCPUs (AMD EPYC).", "Our DFT code, r²SCAN single point, 3 runs (12 atoms): from 12 s (54 k-points) to 21 s (54 k-points, spin-polarised) on 4 vCPUs (AMD EPYC), summing to 48 s.", "Our DFT code, r²SCAN relaxation (12 atoms, 96 k-points, 6 steps): 10 s on 16 vCPUs (AMD EPYC).", "Our DFT code, r²SCAN single point with band energies (12 atoms, 96 k-points, bands at 127 k-points): 16 s on 16 vCPUs (AMD EPYC).", "Our DFT code, r²SCAN single point with band energies, 2 runs (12 atoms, 96 k-points): 16 s (bands at 49 k-points) and 16 s (bands at 15 k-points) on 4 vCPUs (AMD EPYC).", "Our DFT code, r²SCAN+SOC single point with band energies (12 atoms, 54 k-points, bands at 16 k-points): 11 s on 16 vCPUs (AMD EPYC).", "Together these used 16 vCPU-minutes."]}}